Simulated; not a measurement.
{"material": "amorphous Tm₀.₇Sc₀.₃O₁.₅ on GaN", "family": "amorphous insulators on GaN and silicon carbide", "design": {"channel": "GaN", "host": "Tm", "guest": "Sc", "share": 0.3, "nitrogen": 0}, "what": "one cell of amorphous Tm₀.₇Sc₀.₃O₁.₅", "formula": "Sc12Tm28O60", "method": "Quenched from the melt with the learned potential PET-MAD, which also gave the vibrations, and relaxed with its cell in r²SCAN (our DFT code). The gap with vibrations is from one snapshot, so its difference from the gap at rest is noisy. A gap is at Γ. It passes over one filled level for every 20 anions, and up to as many empty ones that are spread over fewer than ten atoms. The optical permittivity is from r²SCAN in VASP.", "check_against_measurements": {"summary": "Barriers for holes were compared with 18 photoemission values from three groups, mostly of simple oxides on GaN. A change of insulator within one group's values was 0.63 eV off, against 1.03 eV for predicting no change, but among the metal oxides alone it was hardly better than predicting no change. Barriers for electrons failed the same check (1.6 eV off, no better than no change), and oxynitrides, the interface's own dipole and the other properties are unchecked.", "properties": {"barrier for holes": {"bar": "missed, with an error in a change of 0.63 eV, where 0.5 was allowed and predicting no change gives 1.03", "least_change_taken_as_resolved": "0.65 eV"}}, "failed": {"barrier for electrons": "an error in a change of 1.63 eV, against a bar of 0.50 and 1.60 for predicting no change"}}, "known_limit": "Against 12 measured cases on GaN and SiC, ten of this method's conduction edges were within about 0.8 eV, as often high as low. MgO's was about 3 eV too low, and that of an oxide of Al and Ti 1.5 eV too high. So a change in the barrier for electrons between insulators was no better than predicting none. Where our DFT code holds a lanthanide's 4f shell in the core, it uses pslibrary's PAW files with an added f projector. That projector was set by agreement with VASP, so a repeat in VASP isn't wholly independent.", "caveats": ["The learned potential treated Tm as Lu. DFT has Tm with its 4f shell in the core, so the edges leave out any 4f levels.", "By our own rule, a cell is partly crystallised if its cations' strongest Bragg peak is over half a perfect crystal's. Glassy ones have 0.15 to 0.4 of it, and some lie between.", "The hybrid's gaps of these glasses can miss those of real films by about 2 eV either way. Silica's is 9.9 eV against a measured 8.9 (Afanas'ev and Stesmans, 2000), and MgO's barriers on GaN are 2.3 eV for holes and 0.1 for electrons, against a measured 1.2 and 2.8 (Supardan and colleagues, 2019)."], "quench_ps": 14.7, "partly_crystallised": false, "density_g_cm3": 7.886, "optical_permittivity_zz": 4.008, "gap_ev": {"r2scan": 4.435, "hse06": 5.451, "dielectric_dependent_pbe0": 6.185, "dielectric_dependent_pbe0_with_vibrations": 5.868}, "cations": {"Sc": {"anions_around": 5.833, "median_bond_angstrom": 2.119}, "Tm": {"anions_around": 6.429, "median_bond_angstrom": 2.243}}, "largest_force_left_ev_angstrom": 0.016, "structure_from_learned_potential": {"lattice_angstrom": [[10.973, 0.0, 0.0], [0.0, 10.973, 0.0], [0.0, 0.0, 10.973]], "sites_fractional": [["Tm", 0.7199, 0.241, 0.2979], ["Tm", 0.5459, 0.2119, 0.0691], ["O", 0.4082, 0.4738, 0.6872], ["Sc", 0.0547, 0.2896, 0.7697], ["Sc", 0.602, 0.0187, 0.7685], ["O", 0.306, 0.3685, 0.1907], ["Tm", 0.5509, 0.3218, 0.6282], ["Sc", 0.1696, 0.9368, 0.4394], ["O", 0.8569, 0.6849, 0.4123], ["O", 0.1348, 0.8861, 0.6314], ["Tm", 0.3339, 0.8603, 0.665], ["O", 0.8762, 0.9519, 0.5864], ["Tm", 0.0437, 0.7669, 0.7752], ["Sc", 0.6405, 0.921, 0.206], ["O", 0.4269, 0.3106, 0.9377], ["O", 0.4508, 0.7498, 0.5519], ["O", 0.8272, 0.1469, 0.1612], ["Tm", 0.3793, 0.9281, 0.1331], ["O", 0.7159, 0.9087, 0.8441], ["O", 0.9285, 0.4239, 0.8008], ["Tm", 0.258, 0.1858, 0.564], ["Tm", 0.3451, 0.1433, 0.8598], ["Tm", 0.7728, 0.1209, 0.5665], ["O", 0.8155, 0.4159, 0.2906], ["O", 0.3896, 0.1071, 0.0681], ["O", 0.6001, 0.5598, 0.0259], ["O", 0.8224, 0.3851, 0.0196], ["O", 0.1803, 0.4176, 0.8367], ["Tm", 0.1976, 0.5455, 0.2188], ["O", 0.0944, 0.0964, 0.4932], ["Tm", 0.4969, 0.0548, 0.4276], ["O", 0.8614, 0.4416, 0.5315], ["Sc", 0.742, 0.5343, 0.4234], ["O", 0.8297, 0.6295, 0.0721], ["Sc", 0.0207, 0.0303, 0.6655], ["Tm", 0.4497, 0.3915, 0.3343], ["Tm", 0.6952, 0.7359, 0.9358], ["Tm", 0.2159, 0.5137, 0.6771], ["O", 0.6612, 0.6327, 0.2596], ["Tm", 0.8508, 0.7427, 0.2282], ["O", 0.5305, 0.8102, 0.0736], ["O", 0.483, 0.8837, 0.3108], ["Tm", 0.8287, 0.0165, 0.9753], ["Tm", 0.0002, 0.334, 0.444], ["Sc", 0.7282, 0.4899, 0.1395], ["Tm", 0.2845, 0.7232, 0.9451], ["O", 0.0229, 0.878, 0.3354], ["O", 0.4258, 0.9729, 0.7992], ["O", 0.5335, 0.6782, 0.8201], ["O", 0.6535, 0.4323, 0.7633], ["O", 0.6207, 0.9761, 0.5735], ["O", 0.0892, 0.4454, 0.081], ["O", 0.2333, 0.9171, 0.9897], ["O", 0.6677, 0.187, 0.7122], ["O", 0.0956, 0.7017, 0.9599], ["O", 0.8696, 0.6725, 0.8263], ["O", 0.0615, 0.2232, 0.2666], ["Tm", 0.4964, 0.4899, 0.879], ["Sc", 0.8623, 0.5501, 0.6807], ["O", 0.5848, 0.3563, 0.1997], ["O", 0.0352, 0.6208, 0.6341], ["Tm", 0.1183, 0.8397, 0.1586], ["O", 0.0065, 0.9923, 0.0978], ["O", 0.1761, 0.2088, 0.0213], ["O", 0.9877, 0.9483, 0.8383], ["O", 0.3586, 0.2208, 0.3942], ["Tm", 0.7821, 0.2899, 0.8402], ["Tm", 0.9472, 0.0548, 0.2918], ["O", 0.1682, 0.1285, 0.768], ["O", 0.2352, 0.9848, 0.2584], ["O", 0.5703, 0.4665, 0.4818], ["O", 0.0416, 0.6718, 0.2246], ["O", 0.6684, 0.1374, 0.9414], ["O", 0.5814, 0.0937, 0.2345], ["O", 0.771, 0.8675, 0.0877], ["O", 0.3513, 0.5527, 0.0118], ["O", 0.1153, 0.4901, 0.3862], ["O", 0.9486, 0.184, 0.9223], ["Sc", 0.4911, 0.6432, 0.144], ["Tm", 0.2448, 0.1836, 0.2177], ["O", 0.2965, 0.7422, 0.1577], ["O", 0.614, 0.2122, 0.4648], ["O", 0.2485, 0.7024, 0.7569], ["O", 0.3958, 0.5762, 0.2992], ["Tm", 0.0472, 0.6656, 0.4354], ["O", 0.766, 0.9111, 0.3335], ["Tm", 0.9627, 0.5488, 0.9631], ["Sc", 0.2542, 0.3834, 0.0039], ["Tm", 0.5434, 0.6107, 0.6388], ["Sc", 0.0986, 0.0474, 0.9476], ["O", 0.333, 0.9963, 0.5197], ["O", 0.8645, 0.1844, 0.4121], ["O", 0.1354, 0.3403, 0.6015], ["O", 0.9197, 0.1938, 0.6799], ["Sc", 0.3906, 0.74, 0.3838], ["O", 0.7235, 0.6507, 0.5939], ["O", 0.2225, 0.7546, 0.4308], ["Tm", 0.7522, 0.8316, 0.5144], ["Tm", 0.9721, 0.2773, 0.0948], ["O", 0.407, 0.2057, 0.685]]}, "structure_after_r2scan": {"lattice_angstrom": [[10.941, -0.129, -0.059], [-0.129, 10.982, -0.371], [-0.059, -0.371, 10.932]], "sites_fractional": [["Tm", 0.7157, 0.2383, 0.3042], ["Tm", 0.5646, 0.2198, 0.0639], ["O", 0.4069, 0.4696, 0.687], ["Sc", 0.0515, 0.2859, 0.7845], ["Sc", 0.6067, 0.0087, 0.7702], ["O", 0.2966, 0.3815, 0.1962], ["Tm", 0.5498, 0.3189, 0.628], ["Sc", 0.1687, 0.9323, 0.4136], ["O", 0.8712, 0.6868, 0.4205], ["O", 0.1165, 0.8587, 0.6049], ["Tm", 0.3236, 0.8659, 0.6557], ["O", 0.8649, 0.9472, 0.5859], ["Tm", 0.0436, 0.7651, 0.7815], ["Sc", 0.6578, 0.9279, 0.203], ["O", 0.4384, 0.3125, 0.9397], ["O", 0.445, 0.7501, 0.5529], ["O", 0.8144, 0.127, 0.1643], ["Tm", 0.3976, 0.9472, 0.134], ["O", 0.7155, 0.8924, 0.8404], ["O", 0.9242, 0.4204, 0.8266], ["Tm", 0.2491, 0.1845, 0.5617], ["Tm", 0.3475, 0.143, 0.8616], ["Tm", 0.7713, 0.1176, 0.5658], ["O", 0.8337, 0.4043, 0.2814], ["O", 0.3968, 0.1222, 0.069], ["O", 0.5965, 0.5652, 0.0333], ["O", 0.7546, 0.3407, 0.0356], ["O", 0.1786, 0.4226, 0.843], ["Tm", 0.1903, 0.5582, 0.2383], ["O", 0.0869, 0.0803, 0.4856], ["Tm", 0.4922, 0.0556, 0.4271], ["O", 0.85, 0.4366, 0.5392], ["Sc", 0.7453, 0.538, 0.4332], ["O", 0.8268, 0.6113, 0.0755], ["Sc", 0.0176, 0.0206, 0.6566], ["Tm", 0.4424, 0.4027, 0.3396], ["Tm", 0.6991, 0.7302, 0.9437], ["Tm", 0.211, 0.5067, 0.6833], ["O", 0.6747, 0.6297, 0.2809], ["Tm", 0.8656, 0.7398, 0.2338], ["O", 0.5417, 0.8171, 0.0708], ["O", 0.5, 0.8816, 0.3109], ["Tm", 0.8344, 0.0088, 0.972], ["Tm", 0.9937, 0.3451, 0.4416], ["Sc", 0.7154, 0.4896, 0.1489], ["Tm", 0.3233, 0.7377, 0.9247], ["O", 0.0227, 0.8743, 0.3064], ["O", 0.428, 0.9687, 0.7948], ["O", 0.5144, 0.6787, 0.8317], ["O", 0.6635, 0.4424, 0.7623], ["O", 0.6139, 0.9752, 0.5674], ["O", 0.0838, 0.4369, 0.0868], ["O", 0.2476, 0.9308, 0.9772], ["O", 0.6611, 0.1861, 0.7126], ["O", 0.1181, 0.7157, 0.9509], ["O", 0.8752, 0.6725, 0.8409], ["O", 0.0571, 0.228, 0.2627], ["Tm", 0.4988, 0.4857, 0.8799], ["Sc", 0.8452, 0.5354, 0.7047], ["O", 0.5811, 0.3578, 0.2185], ["O", 0.0298, 0.6034, 0.6535], ["Tm", 0.1297, 0.8393, 0.1305], ["O", 0.0186, 0.9993, 0.0908], ["O", 0.1958, 0.2123, 0.0002], ["O", 0.989, 0.9505, 0.8309], ["O", 0.3522, 0.2289, 0.3952], ["Tm", 0.7796, 0.2797, 0.8463], ["Tm", 0.9489, 0.0533, 0.2884], ["O", 0.1675, 0.1223, 0.7568], ["O", 0.2457, 0.995, 0.2535], ["O", 0.5699, 0.4676, 0.4876], ["O", 0.0441, 0.6681, 0.1759], ["O", 0.6682, 0.1153, 0.9313], ["O", 0.5732, 0.0896, 0.231], ["O", 0.7883, 0.8587, 0.0867], ["O", 0.3535, 0.5609, 0.0048], ["O", 0.11, 0.5075, 0.4025], ["O", 0.9473, 0.1897, 0.9363], ["Sc", 0.4777, 0.6542, 0.1389], ["Tm", 0.2435, 0.1918, 0.2076], ["O", 0.3131, 0.7593, 0.1441], ["O", 0.6156, 0.2088, 0.468], ["O", 0.2509, 0.7068, 0.7438], ["O", 0.3991, 0.5884, 0.2958], ["Tm", 0.0516, 0.6821, 0.4814], ["O", 0.7748, 0.9132, 0.3363], ["Tm", 0.9888, 0.5707, 0.9836], ["Sc", 0.2547, 0.391, 0.0087], ["Tm", 0.5353, 0.6145, 0.6414], ["Sc", 0.1039, 0.0533, 0.945], ["O", 0.3263, 0.9891, 0.5097], ["O", 0.8642, 0.1864, 0.4149], ["O", 0.125, 0.3349, 0.6036], ["O", 0.917, 0.1841, 0.6914], ["Sc", 0.3937, 0.7532, 0.3811], ["O", 0.7214, 0.6517, 0.5989], ["O", 0.2162, 0.7465, 0.3915], ["Tm", 0.7379, 0.8269, 0.5075], ["Tm", 0.9417, 0.2927, 0.1149], ["O", 0.4028, 0.2026, 0.68]]}, "run_times": ["r²SCAN and HSE06 on the channel's crystal in our DFT code (4 atoms): 11 s on 16 vCPUs (Intel Xeon).", "melt, quench and vibrations of the glass with PET-MAD, 6 runs (100 atoms): 1,256 to 1,985 s each on 4 vCPUs (AMD EPYC, Intel Xeon).", "r²SCAN relaxation of the glass in our DFT code, 6 runs (100 atoms): 142 to 377 s each on 16 vCPUs (Intel Xeon).", "levels of the glass in our DFT code, once with HSE06 and twice with dielectric-dependent PBE0, 6 runs (100 atoms): 324 to 745 s each on 16 vCPUs (Intel Xeon).", "melt and quench of the insulator on the channel with PET-MAD, 10 runs (277 atoms): 905 to 1,553 s each on 16 vCPUs (AMD EPYC, Intel Xeon).", "r²SCAN relaxation of the stack in our DFT code, 10 runs (367 atoms): 356 to 975 s each on 16 vCPUs (Intel Xeon)."]}